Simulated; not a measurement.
{"formula": "MnAg2Au8", "space_group": "C2/m", "property": "relaxed structure and formation energy", "method": {"name": "r²SCAN", "program": "dft", "known_error": "On magnetic metals in our tests, it missed measured formation enthalpies by 0.08 eV per atom and volumes by 2% on average. Its competing phases and elements may have used any of our builds. Put on one zero, their energies agreed within 0.13 meV per atom in nine of ten, but about one magnetic run in fifty ended in another state."}, "notes": ["A learned potential took the relaxation's first steps, and DFT finished it. No distortion of lower symmetry was looked for, except any that an order of spins or orbitals brings, so the crystal may be unstable against one.", "The values with spin–orbit coupling rest on a further run, with no atom moved and the spins started along c. All the others leave it out.", "The hull is built from a list of measured and predicted phases of these elements, in the same method. Most of those were relaxed by a learned potential and then loosely by DFT, which in a few left the potential's cell as it was.", "In our tests the cohesive energies of 22 transition metals missed by 0.4 eV per atom on average, and a compound carries its elements' errors in proportion.", "The states at the Fermi level are averaged over about 0.1 eV.", "A label such as Au1 counts that element's sites, in the structure's order.", "The formation energy is relative to antiferromagnetic δ-Mn (lower in r²SCAN than its usual form), fcc Ag and fcc Au.", "Our list of phases has no other structure of this formula, so none was compared.", "r²SCAN can give a metal moments that are too large, or that the real one lacks, and can choose the wrong order."], "structure": {"cell": {"a": 14.818, "b": 4.093, "c": 6.507, "beta": 105.55}, "sites": [["Mn", "2a", 0, 0, 0], ["Ag", "4i", 0.275, 0, 0.3665], ["Au", "4i", 0.0905, 0, 0.4454], ["Au", "4i", 0.1802, 0, 0.9107], ["Au", "4i", 0.365, 0, 0.8219], ["Au", "4i", 0.4554, 0, 0.2691]], "relaxed_in": "r²SCAN", "before_relaxation": {"source": "a calculated one from the Alexandria database", "space_group": "C2/m", "cell": {"a": 14.923, "b": 4.141, "c": 6.537, "beta": 105.08}, "sites": [["Mn", "2a", 0, 0, 0], ["Ag", "4i", 0.275, 0, 0.3657], ["Au", "4i", 0.0905, 0, 0.446], ["Au", "4i", 0.1796, 0, 0.911], ["Au", "4i", 0.3652, 0, 0.8223], ["Au", "4i", 0.4558, 0, 0.2686]]}}, "values": {"formation_energy_eV_per_atom": -0.121, "energy_above_hull_meV_per_atom": 5, "cohesive_energy_eV_per_atom": 3.43, "band_gap_eV": 0.0, "states_at_fermi_level_per_eV_per_atom": 0.28, "unenhanced_sommerfeld_coefficient_mJ_per_K2_per_mol_of_atoms": 0.65, "density_g_per_cm3": 16.13, "volume_Å3_per_atom": 17.28, "magnetic_order": "ferromagnetic", "kind_of_order_is_decided_in_this_method": true, "net_moment_μB_per_formula_unit": 4.5, "formation_energy_with_spin_orbit_eV_per_atom": -0.123, "band_gap_with_spin_orbit_eV": 0.0, "states_at_fermi_level_with_spin_orbit_per_eV_per_atom": 0.29, "dimensions_of_bonding": 3, "is_polar": false, "nearest_neighbours_Å": {"Mn–Au": 2.85, "Au–Au": 2.86, "Ag–Au": 2.89}, "neighbours": {"Mn": "12 Au (2 at 2.85 and 10 at 2.88 Å) [cuboctahedron]", "Ag": "10 Au at 2.89 to 2.94 Å and 2 Ag at 2.91 Å [cuboctahedron]", "Au1": "1 Mn at 2.85 Å, 8 Au at 2.87 to 2.96 Å and 3 Ag (2 at 2.89 and 1 at 2.91 Å) [cuboctahedron]", "Au2": "8 Au at 2.88 to 2.96 Å, 1 Mn at 2.88 Å and 3 Ag at 2.92 Å [cuboctahedron]", "Au3": "7 Au at 2.86 to 2.95 Å, 2 Mn at 2.88 Å and 3 Ag (1 at 2.91 and 2 at 2.94 Å) [cuboctahedron]", "Au4": "9 Au at 2.86 to 2.96 Å, 2 Mn at 2.88 Å and 1 Ag at 2.91 Å [cuboctahedron]"}, "lowest_mixture_of_other_formulas": [{"formula": "MnAu4", "space_group": "I4/m", "share_of_atoms": 0.455, "formation_energy_eV_per_atom": -0.199, "structure_is_from": "the Materials Project"}, {"formula": "Ag2Au3", "space_group": "P4/m", "share_of_atoms": 0.303, "formation_energy_eV_per_atom": -0.071, "structure_is_from": "OQMD"}, {"formula": "AgAu3", "space_group": "Pm-3m", "share_of_atoms": 0.242, "formation_energy_eV_per_atom": -0.06, "structure_is_from": "the Materials Project"}], "energy_above_that_mixture_meV_per_atom": 5}, "run_times": {"relaxation_and_ground_state": ["The learned potential PET-OMat, first guess at the structure, which DFT may not use (11 atoms): 7 s on 4 vCPUs (Intel Xeon).", "r²SCAN single point (11 atoms, 60 k-points, spin-polarised): 21 s on 4 vCPUs (AMD EPYC).", "r²SCAN single point, 15 runs (spin-polarised): from 9 s (11 atoms, 240 k-points, light settings) to 2.0 min (44 atoms, 144 k-points) on 16 vCPUs (AMD EPYC), summing to 8.8 min.", "r²SCAN relaxation, 5 runs (spin-polarised): from 21 s (11 atoms, 200 k-points, 5 steps) to 4.0 min (44 atoms, 144 k-points, 4 steps) on 16 vCPUs (AMD EPYC), summing to 7.2 min.", "r²SCAN single point (22 atoms, 225 k-points, spin-polarised): 6.1 min on 32 vCPUs (Intel Xeon).", "r²SCAN relaxation (22 atoms, 225 k-points, spin-polarised, 5 steps): 10 min on 32 vCPUs (AMD EPYC).", "r²SCAN single point with band energies (11 atoms, 576 k-points, bands at 366 k-points, spin-polarised): 69 s on 16 vCPUs (AMD EPYC).", "r²SCAN single point with density of states (11 atoms, 135 k-points, 1,080-point k-mesh for the density of states, spin-polarised): 29 s on 16 vCPUs (AMD EPYC).", "r²SCAN+SOC single point with density of states (11 atoms, 135 k-points, 1,080-point k-mesh for the density of states): 2.0 min on 16 vCPUs (AMD EPYC).", "Together these used 14 vCPU-hours."]}}